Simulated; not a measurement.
{"formula": "NbMoAl6", "space_group": "P4/mmm", "property": "optical response and colour of a metal", "method": {"name": "r²SCAN", "program": "dft", "known_error": "In our tests on 21 metals, its reflectance near 633 nm missed the measured one by 4 percentage points in the median, but by 19 to 28 in copper, TiN and AuAl₂, and in an earlier test by 38 in VN."}, "notes": ["The spectrum is that of independent particles, without local fields or spin–orbit coupling. The free electrons' damping isn't calculated, but taken as 0.1 eV. The transitions between bands are smeared by 0.1 eV, and their lifetimes, which would smooth peaks and dips, are left out.", "A reflectance is a flat surface's at normal incidence, and the colour is that of its mirror reflection in daylight. They and ε are means over polarisations. The film is free-standing and has that mean ε, and the sunlight is AM1.5G. The sphere is far smaller than the wavelength, and a value for a range is a mean over photon energy.", "These are the figures of the magnetic order that is given, and can change much with that order. The plasma energy and colour can be far off if the moments are false. Its magnetic order, with its orbitals, has less symmetry than the structure, and so adds to any difference between polarisations. Domains, or warmth, would average that part out.", "The lowest plasmon is taken as the first energy at which ε₁ rises through zero with an ε₂ under 2, or under 5 if that zero is sharp. The strongest peak of energy loss can lie far higher. Over 8 eV ε₁ often grazes zero, so the plasmon can be many eV wide, and another zero could have counted. Its energy hasn't been tested against measurement.", "The remaining notes are on the crystal's structure and ground state.", "r²SCAN can give a metal moments that are too large, or that the real one lacks, and can choose the wrong order."], "caution": "The crystal's structure or ground state is in some doubt; see the notes after the results.", "structure": {"cell": {"a": 3.823, "c": 8.415}, "sites": [["Nb", "1a", 0, 0, 0], ["Mo", "1d", 0.5, 0.5, 0.5], ["Al", "1b", 0, 0, 0.5], ["Al", "1c", 0.5, 0.5, 0], ["Al", "4i", 0, 0.5, 0.2546]], "relaxed_in": "r²SCAN", "starting_structure": "a calculated one from the Materials Project"}, "values": {"unscreened_plasma_energy_of_free_electrons_eV": 1.7, "polarisation_of_plasmon_and_onset": "along c", "lowest_plasmon_eV": 18.22, "interband_onset_eV": null, "reflectance_percent": {"450 nm": 54, "550 nm": 52, "633 nm": 52, "650 nm": 52}, "permittivity_at_633_nm": {"ε1": 21, "ε2": 26}, "interband_ε2": {"0.5 eV": 24, "0.75 eV": 23, "1 eV": 15, "1.25 eV": 10, "1.5 eV": 11, "2 eV": 26, "3 eV": 29, "5 eV": 16}, "colour_CIELAB": {"L*": 77, "a*": 0, "b*": -2, "C*": 2}, "sunlight_absorbed_by_an_opaque_piece_percent": 50, "daylight_through_a_10_nm_film_percent": 17, "width_of_hyperbolic_range_eV": null, "absorption_of_a_small_sphere_in_water_um2_per_um3": {"400 to 700 nm": 6.4, "700 to 1350 nm": 2.5}, "mean_interband_ε2_from_800_to_2500_nm": 16}, "ground_state": {"method": "r²SCAN", "program": "dft", "energy_above_hull_meV_per_atom": 20, "magnetic_order": "antiferromagnetic"}, "notes_on_the_results": {"notes": ["The free electrons' plasma energy is 1.70 eV (1.5 across c and 2.1 along c). The plasmon is given for light polarised along c, where the crystal conducts best. That polarisation's ε₁ first rises through zero at 0.26 eV, but with an ε₂ of 37 that is too damped to count as a plasmon. The lowest zero that is sharp, or has little loss, is the plasmon at 18.22 eV.", "Up to 8 eV, the mean ε₂ of the transitions between bands has local peaks of 27 at 0.4 eV, 26 at 2.0 eV and 31 at 3.1 eV. For light polarised along c, the ε₂ of the transitions between bands is already over 1 at 0.3 eV, the lowest energy that is looked at, so no onset is given. A clear window, in which it stays under 1 just above the plasmon, is looked for only where the plasmon lies under 5 eV.", "At 633 nm, by axis, ε is 19 + 15i across c and 26 + 48i along c. Depending on the polarisation, it reflects 46% across c and 63% along c, a contrast of 17 points.", "The absorption of a small sphere of it in water has no strong, clear peak between 0.5 and 5 eV, but rises to 32 μm² per μm³ by 5 eV. The sphere's plasmon needs ε₁ near −3.5 and a small ε₂.", "From 4.17 eV to 5.88 eV, ε₁ is negative for one polarisation and positive for another, and that is the widest of several such stretches. But to count as hyperbolic it has to be larger in size than ε₂ in both, and no such range is 0.05 eV wide. Within that stretch it comes nearest at 5.72 eV, where ε is −5.2 + 14i across c and 3.4 + 15i along c.", "The order of its spins splits polarisations that the structure makes alike, so its contrast between polarisations and any hyperbolic range may owe something to that order, and aren't given as values.", "The remaining notes are on the crystal's structure and ground state.", "In its magnetic order, a distortion strains the crystal by up to 1.7%, which is averaged out in the structure that is given."]}, "run_times": {"this_property": ["r²SCAN single point with independent-particle optics (16 atoms, 360 k-points, 180-point k-mesh for the optics, 141 bands, k·p interpolation between the k-points, spin-polarised): 76 s on 16 vCPUs (AMD EPYC)."]}}